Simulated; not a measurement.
{"formula": "Zn2HfO4", "space_group": "C2/m", "property": "Seebeck coefficient against doping and temperature", "of": {"carriers": "electrons"}, "method": {"name": "Boltzmann equation at a constant relaxation time, on r²SCAN's bands with spin–orbit coupling", "program": "The DFT code and BoltzTraP2 26.3.1", "known_error": "In our only tests with gaps over 1 eV in r²SCAN, on three oxides and TiCoSb, whose gaps reach 2.2 eV, it fell short of all 14 measured coefficients, typically by a third."}, "notes": ["BoltzTraP2 interpolated the bands from 240 k-points that symmetry leaves distinct, and misses further points near the edges by about 1 meV.", "Each mass is that of one parabolic band with as many electrons and the same conductivity or Seebeck coefficient.", "The values without an axis are for grains of all orientations side by side. In so low a symmetry the axes are the conductivity's principal ones, which are found anew at each doping and temperature.", "While one sign of carrier conducts, the coefficient depends on how the relaxation time changes with energy, and not on its length. The second set of values has scattering in proportion to the density of states, which in doped crystals missed measurements by more, nearly always falling short, and sometimes had the wrong sign.", "The highest power factor is sought among the dopings of 10¹⁷ to 10²¹ per cm³ that give the coefficient the carriers' own sign, and leave the Fermi level within 0.5 eV of the gap.", "Doping only moves the Fermi level in the static crystal's bands, which is crude at 10²¹ per cm³. Phonon drag and polarons are left out, and whether the crystal can be so doped or so heated isn't calculated.", "The remaining notes are on the crystal's structure and ground state.", "The gap in r²SCAN is typically 20 to 30% too narrow, by our tests."], "caution": "Some of these results are doubtful; see the notes after them.", "values": {"net_doping_per_cm3": [1e+18, 1e+19, 1e+20, 1e+21], "seebeck_coefficient_microvolt_per_K": {"300 K": [-365, -179, -52, null], "600 K": [-456, -262, -99, null], "900 K": [-510, -314, -138, null]}, "seebeck_coefficient_with_scattering_by_density_of_states_microvolt_per_K": {"300 K": [-315, -137, -30, null], "600 K": [-405, -214, -63, null], "900 K": [-457, -262, -93, null]}, "seebeck_coefficient_by_axis_microvolt_per_K": {"best conducting": {"300 K": [-365, -179, -53, null], "600 K": [-456, -262, -100, null], "900 K": [-510, -315, -138, null]}, "second": {"300 K": [-365, -178, -52, null], "600 K": [-455, -261, -99, null], "900 K": [-509, -313, -137, null]}, "third": {"300 K": [-365, -179, -53, null], "600 K": [-456, -262, -100, null], "900 K": [-511, -315, -138, null]}}, "conductivity_over_relaxation_time_1e18_per_ohm_m_s": {"300 K": [0.075, 0.74, 6.8, null], "600 K": [0.072, 0.71, 6.7, null], "900 K": [0.069, 0.69, 6.5, null]}, "conductivity_over_relaxation_time_by_axis_1e18_per_ohm_m_s": {"best conducting": {"300 K": [0.085, 0.84, 7.8, null], "600 K": [0.082, 0.81, 7.6, null], "900 K": [0.079, 0.78, 7.4, null]}, "second": {"300 K": [0.071, 0.7, 6.4, null], "600 K": [0.068, 0.67, 6.2, null], "900 K": [0.065, 0.64, 6.1, null]}, "third": {"300 K": [0.069, 0.68, 6.3, null], "600 K": [0.066, 0.66, 6.2, null], "900 K": [0.064, 0.63, 6.0, null]}}, "fermi_level_above_the_conduction_band_bottom_eV": {"300 K": [-0.04, 0.03, 0.2, null], "600 K": [-0.14, -0.02, 0.19, null], "900 K": [-0.27, -0.08, 0.17, null]}, "conductivity_mass_in_electron_masses": {"300 K": [0.38, 0.38, 0.41, null], "600 K": [0.39, 0.4, 0.42, null], "900 K": [0.41, 0.41, 0.43, null]}, "seebeck_mass_in_electron_masses": {"300 K": [0.37, 0.37, 0.38, null], "600 K": [0.37, 0.37, 0.38, null], "900 K": [0.38, 0.38, 0.39, null]}, "highest_power_factor_over_relaxation_time_1e10_W_per_m_K2_s": {"300 K": 2.5, "600 K": 6.9, "900 K": 12}, "doping_at_that_power_factor_per_cm3": {"300 K": 2e+19, "600 K": 5e+19, "900 K": 1e+20}, "seebeck_coefficient_at_that_power_factor_microvolt_per_K": {"300 K": -131, "600 K": -136, "900 K": -135}, "gap_of_these_bands_eV": 3.32}, "structure": {"cell": {"a": 11.036, "b": 3.248, "c": 5.208, "beta": 107.43}, "sites": [["Zn", "4i", 0.3345, 0, 0.4068], ["Hf", "2a", 0, 0, 0], ["O", "4i", 0.1448, 0, 0.3671], ["O", "4i", 0.4151, 0, 0.1344]], "relaxed_in": "r²SCAN", "starting_structure": "a calculated one from the Alexandria database"}, "ground_state": {"method": "r²SCAN", "program": "dft", "energy_above_hull_meV_per_atom": 68, "magnetic_order": "none"}, "notes_on_the_results": {"notes": ["The bands have a gap of 3.32 eV, against a gap of 3.32 eV without spin–orbit coupling.", "Within 0.3 eV of their bottom, the conduction bands have minima at Γ (one valley).", "A null Seebeck coefficient at one doping is where the Fermi level would lie over 0.5 eV beyond the gap, which wasn't calculated."]}, "run_times": {"this_property": ["r²SCAN+SOC single point with band energies, 3 runs (7 atoms, 120 k-points): from 8 s (bands at 48 k-points) to 12 s (bands at 91 k-points) on 16 vCPUs (AMD EPYC), summing to 31 s.", "BoltzTraP2, band interpolation and Boltzmann transport (7 atoms, 6 bands, 240 irreducible k-points): 7 s on 4 vCPUs (AMD EPYC).", "BoltzTraP2, band interpolation and search for valleys (7 atoms, 6 bands, 240 irreducible k-points): 4 s on 4 vCPUs (AMD EPYC).", "Together these used 9.0 vCPU-minutes."]}}